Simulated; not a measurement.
{"formula": "Sr4NiTaO8", "space_group": "Cmmm", "property": "Bader charges", "method": {"name": "r²SCAN+U (U = 2.4 eV on Ni), with Bader's analysis of the density", "program": "our DFT code", "known_error": "In our tests on over 100 crystals, our DFT code's and VASP's mean charges of an element differed by 0.01 e in the median, and by about 0.3 e at most, in perchlorates, where our DFT code's match a calculation with all the electrons."}, "notes": ["Sites are numbered by element in the order of the structure's list, and are given only where an element's atoms differ by 0.05 e or more.", "A Bader charge is not an oxidation state: in a salt it's usually smaller, and in an alloy it also counts how the atoms share the space.", "Our own script averages the atoms' charges, and gives any maximum of the density on a bond between two like atoms of a non-metal or metalloid to those atoms.", "The values leave out spin–orbit coupling.", "The remaining notes are on the crystal's structure and ground state.", "In our tests on oxides, the gap in r²SCAN with a U missed measured ones by 0.5 eV on average, and was about as often too wide as too narrow.", "r²SCAN+U can choose the wrong magnetic order, or give one to a crystal that really has none."], "caution": "The crystal's structure or ground state is in some doubt; see the notes after the results.", "values": {"mean_charges_e": {"Sr": 1.6, "Ni": 1.47, "Ta": 2.93, "O": -1.35}, "charges_of_unlike_sites_e": {"O1": -1.3, "O2": -1.44, "O3": -1.33}, "mean_basin_volumes_Å3": {"Sr": 16.5, "Ni": 7.4, "Ta": 8.6, "O": 13.9}}, "structure": {"cell": {"a": 5.574, "b": 12.463, "c": 5.556}, "sites": [["Sr", "4i", 0, 0.354, 0], ["Sr", "4j", 0, 0.1422, 0.5], ["Ni", "2a", 0, 0, 0], ["Ta", "2c", 0.5, 0, 0.5], ["O", "4i", 0, 0.1562, 0], ["O", "4j", 0, 0.3381, 0.5], ["O", "8o", 0.2524, 0, 0.2515]], "relaxed_in": "r²SCAN+U (U = 2.4 eV on Ni)", "starting_structure": "a calculated one, made by putting other elements into a structure from the Materials Project or the Crystallography Open Database and relaxing it with the learned potential PET-OMat"}, "ground_state": {"method": "r²SCAN+U", "program": "our DFT code", "energy_above_hull_meV_per_atom": 0, "magnetic_order": "ferromagnetic", "kind_of_order_is_decided_in_this_method": false}, "notes_on_the_results": {"notes": ["The remaining notes are on the crystal's structure and ground state.", "The magnetic order is undecided, since the lowest states are too close to rank with confidence."]}, "run_times": {"this_property": ["Our DFT code, r²SCAN+U single point with Bader charges (14 atoms, 256 k-points, spin-polarised): 19 s on 16 vCPUs (AMD EPYC)."]}}